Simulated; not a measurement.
{"formula": "Nb2MoGa2", "space_group": "P4/mbm", "property": "electric field gradients and quadrupole couplings", "method": {"name": "r²SCAN", "program": "dft", "known_error": "In our tests on 74 crystals, 83 quadrupole couplings of various elements lay typically 10% from the measured ones, and within 25% four times in five, though small ones can be far off."}, "notes": ["The gradients are for atoms at rest. Vzz is the tensor's principal value of largest size. A coupling is the size of eQVzz/h, for the isotope's tabulated quadrupole moment Q (Stone, IAEA, INDC(NDS)-0833, 2021)."], "caution": "Some of these results are doubtful; see the notes after them.", "values": {"sites": {"Nb": {"Vzz_1e21_V_per_m2": -1.32, "asymmetry": 0.64, "isotope": "93Nb", "quadrupole_coupling_size_MHz": 10.2, "highest_NQR_line_MHz": 1.64}, "Mo": {"Vzz_1e21_V_per_m2": 3.11, "asymmetry": 0.0, "isotope": "95Mo", "quadrupole_coupling_size_MHz": 1.66, "highest_NQR_line_MHz": 0.497}, "Ga": {"Vzz_1e21_V_per_m2": -2.92, "asymmetry": 0.09, "Vzz_axis": "at right angles to c", "isotope": "69Ga", "quadrupole_coupling_size_MHz": 12.1, "highest_NQR_line_MHz": 6.04}}}, "structure": {"cell": {"a": 6.763, "c": 3.531}, "sites": [["Nb", "4g", 0.1746, 0.6746, 0], ["Mo", "2b", 0, 0, 0.5], ["Ga", "4h", 0.372, 0.872, 0.5]], "relaxed_in": "r²SCAN", "starting_structure": "a calculated one from the Alexandria database"}, "ground_state": {"method": "r²SCAN", "program": "dft", "energy_above_hull_meV_per_atom": 32, "magnetic_order": "none"}, "notes_on_the_results": {"notes": ["Among the atoms of Ga, Vzz lies along 2 different directions.", "By Löwdin's projections, Ga's p orbital along the axis of Vzz holds 0.88 electrons, and the two across it 0.80 each on average. These counts move charge from anions to cations, so they compare only between sites with like neighbours, and to about 0.03 electron. In our tests an imbalance of under 0.2 electron followed the gradient poorly.", "At Nb and Mo, a coarser mesh of k-points may change the gradient by up to a quarter, or by 0.04 × 10²¹ V/m² where it is small."]}, "run_times": {"this_property": ["r²SCAN single point with electric field gradients (10 atoms, 2,304 k-points): 15 s on 16 vCPUs (AMD EPYC).", "r²SCAN single point with electric field gradients (10 atoms, 1,152 k-points): 30 s on 4 vCPUs (AMD EPYC).", "r²SCAN single point (10 atoms, 576 k-points): 28 s on 4 vCPUs (AMD EPYC).", "Together these used 7.9 vCPU-minutes."]}}